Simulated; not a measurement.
{"formula": "Pt8Cu2Al", "space_group": "C2/m", "property": "relaxed structure and formation energy", "method": {"name": "r²SCAN", "program": "our DFT code", "known_error": "On alloys and other crystals with few anions or none in our tests, it missed measured formation enthalpies by 0.05 eV per atom and volumes by 1.5% on average. Its competing phases and elements may have used any of our builds. Put on one zero, their energies agreed within 0.13 meV per atom in nine of ten, but about one magnetic run in fifty ended in another state."}, "notes": ["A learned potential took the relaxation's first steps, and DFT finished it. No distortion of lower symmetry was looked for, except any that an order of spins or orbitals brings, so the crystal may be unstable against one.", "The values with spin–orbit coupling rest on a further run, with no atom moved. All the others leave it out. In our tests on six compounds, our DFT code and VASP differed by 0.01 eV per atom on average in the coupling's effect on the formation energy.", "The hull is built from a list of measured and predicted phases of these elements, in the same method. Most of those were relaxed by a learned potential and then loosely by DFT, which in a few left the potential's cell as it was.", "In our tests the cohesive energies of 22 transition metals missed by 0.4 eV per atom on average, and a compound carries its elements' errors in proportion.", "The states at the Fermi level are averaged over about 0.1 eV.", "A label such as Pt1 counts that element's sites, in the structure's order.", "The formation energy is relative to fcc Pt, fcc Cu and fcc Al.", "Our list of phases has no other structure of this formula, so none was compared."], "structure": {"cell": {"a": 13.851, "b": 3.909, "c": 6.128, "beta": 105.8}, "sites": [["Pt", "4i", 0.0948, 0, 0.4461], ["Pt", "4i", 0.1805, 0, 0.9164], ["Pt", "4i", 0.3627, 0, 0.8134], ["Pt", "4i", 0.4524, 0, 0.2737], ["Cu", "4i", 0.2736, 0, 0.3656], ["Al", "2a", 0, 0, 0]], "relaxed_in": "r²SCAN", "before_relaxation": {"source": "a calculated one from the Alexandria database", "space_group": "C2/m", "cell": {"a": 13.979, "b": 3.947, "c": 6.188, "beta": 105.87}, "sites": [["Pt", "4i", 0.0946, 0, 0.4466], ["Pt", "4i", 0.1806, 0, 0.9152], ["Pt", "4i", 0.3634, 0, 0.8149], ["Pt", "4i", 0.4526, 0, 0.2735], ["Cu", "4i", 0.2734, 0, 0.3654], ["Al", "2a", 0, 0, 0]]}}, "values": {"formation_energy_eV_per_atom": -0.316, "energy_above_hull_meV_per_atom": 46, "cohesive_energy_eV_per_atom": 5.48, "band_gap_eV": 0.0, "states_at_fermi_level_per_eV_per_atom": 0.67, "unenhanced_sommerfeld_coefficient_mJ_per_K2_per_mol_of_atoms": 1.58, "density_g_per_cm3": 17.84, "volume_Å3_per_atom": 14.51, "magnetic_order": "none", "formation_energy_with_spin_orbit_eV_per_atom": -0.299, "band_gap_with_spin_orbit_eV": 0.0, "states_at_fermi_level_with_spin_orbit_per_eV_per_atom": 0.72, "dimensions_of_bonding": 3, "is_polar": false, "nearest_neighbours_Å": {"Pt–Cu": 2.65, "Pt–Pt": 2.68, "Pt–Al": 2.69}, "neighbours": {"Pt1": "3 Cu (1 at 2.65 and 2 at 2.71 Å), 8 Pt at 2.68 to 2.88 Å and 1 Al at 2.69 Å [cuboctahedron]", "Pt2": "1 Al at 2.69 Å, 3 Cu (1 at 2.70 and 2 at 2.79 Å) and 8 Pt at 2.72 to 2.80 Å [cuboctahedron]", "Pt3": "7 Pt at 2.68 to 2.76 Å, 3 Cu (1 at 2.69 and 2 at 2.73 Å) and 2 Al at 2.75 Å [cuboctahedron]", "Pt4": "1 Cu at 2.69 Å, 9 Pt at 2.72 to 2.79 Å and 2 Al at 2.77 Å [cuboctahedron]", "Cu": "10 Pt at 2.65 to 2.79 Å and 2 Cu at 2.75 Å [cuboctahedron]", "Al": "12 Pt (4 at 2.69, 4 at 2.75 and 4 at 2.77 Å) [cuboctahedron]"}, "shortest_distances_of_other_pairs_Å": {"Cu–Al": 3.84, "Al–Al": 3.91}, "lowest_mixture_of_other_formulas": [{"formula": "Pt3Cu", "space_group": "Cmmm", "share_of_atoms": 0.545, "formation_energy_eV_per_atom": -0.141, "structure_is_from": "Alexandria"}, {"formula": "Pt3Al", "space_group": "P4/mbm", "share_of_atoms": 0.364, "formation_energy_eV_per_atom": -0.736, "structure_is_from": "the Materials Project"}, {"formula": "PtCu", "space_group": "R-3m", "share_of_atoms": 0.091, "formation_energy_eV_per_atom": -0.184, "structure_is_from": "the Materials Project"}], "energy_above_that_mixture_meV_per_atom": 46}, "notes_on_the_results": {"notes": ["No lower state came from starting with parallel or opposed spins."]}, "run_times": {"relaxation_and_ground_state": ["The learned potential PET-MAD, first guess at the structure, which DFT may not use (11 atoms): 13 s on 4 vCPUs (AMD EPYC).", "Our DFT code, r²SCAN single point, 2 runs (11 atoms): 20 s (225 k-points, light settings) and 23 s (72 k-points, spin-polarised) on 4 vCPUs (Intel Xeon).", "Our DFT code, r²SCAN single point, 13 runs (11 atoms): from 7 s to 30 s (both of those: 225 k-points, spin-polarised, light settings) on 16 vCPUs, summing to 3.0 min.", "Our DFT code, r²SCAN relaxation (11 atoms, 240 k-points, 6 steps): 33 s on 16 vCPUs (Intel Xeon).", "Our DFT code, r²SCAN single point with band energies (11 atoms, 336 k-points, bands at 404 k-points): 14 s on 16 vCPUs (AMD EPYC).", "Our DFT code, r²SCAN single point with density of states (11 atoms, 135 k-points, 1,080-point k-mesh for the density of states): 10 s on 16 vCPUs (AMD EPYC).", "Our DFT code, r²SCAN+SOC single point with density of states (11 atoms, 135 k-points, 1,080-point k-mesh for the density of states): 34 s on 16 vCPUs (AMD EPYC).", "Together these used 75 vCPU-minutes."]}}